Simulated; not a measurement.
{"formula": "Ca5(BO3)3F", "space_group": "Cm", "property": "an insulator's quasiparticle gap, as photoemission measures it", "method": {"name": "a repeat of G₀W₀, starting from the crystal as relaxed in r²SCAN", "program": "VASP 6.6.1", "settings": {"start": "r²SCAN"}, "as_run": ["G₀W₀ was repeated only on a coarser k-mesh and with the smaller bases, with no estimate of the repeat's own error. The corrections for finer meshes and for the largest basis are our DFT code's in both results, and are unchecked."], "by_quantity": ["band gap, least direct gap: G₀W₀ from r²SCAN"], "the_first_calculation_in_general": "One step of many-body perturbation theory corrects a starting functional's band edges for screened exchange and correlation. Excitons, phonons and spin–orbit coupling, which usually lower absorption edges, are left out. Started from r²SCAN it averaged 0.1 eV above 24 simple solids' measured gaps, and started from HSE06 0.3, scattering by 0.2. From r²SCAN, shallow filled d levels left gaps too narrow, by 1.4 eV in CuCl and 0.5 in ZnO, probably partly because our basis is incomplete. Our DFT code calculates the quasiparticle levels. Our own scripts extrapolate them in plane waves and k-points, interpolate the corrections onto the crystal's denser bands, and for heavy atoms may estimate spin–orbit coupling from its effect in r²SCAN."}, "notes": ["VASP repeated G₀W₀ from r²SCAN on the ground state's structure, with its own PAW files, on 3 k-points. VASP also repeated the runs that extrapolate the basis, up to a cutoff of 165 eV in the screening, on a coarse mesh. The corrections for finer meshes and higher cutoffs are our DFT code's."], "caution": "Some of these results are doubtful; see the notes after them.", "values": {"band_gap_by_G₀W₀_from_r²SCAN_in_eV": 7.34, "least_direct_gap_by_G₀W₀_from_r²SCAN_in_eV": 7.34, "excess_of_the_least_direct_gap_over_the_band_gap_by_G₀W₀_from_r²SCAN_in_eV": 0}, "structure": {"cell": {"a": 8.122, "b": 16.041, "c": 3.534, "beta": 100.77}, "sites": [["Ca", "2a", 0, 0, 0], ["Ca", "4b", 0.112, 0.3824, 0.2933], ["Ca", "4b", 0.235, 0.1783, 0.6357], ["B", "2a", 0.3542, 0, 0.6758], ["B", "4b", 0.4194, 0.304, 0.0495], ["O", "2a", 0.1822, 0, 0.5869], ["O", "4b", 0.0569, 0.1453, 0.06], ["O", "4b", 0.2639, 0.3272, 0.8476], ["O", "4b", 0.4321, 0.2282, 0.2368], ["O", "4b", 0.4413, 0.0742, 0.7212], ["F", "2a", 0.7952, 0, 0.3928]], "relaxed_in": "r²SCAN", "starting_structure": "a measured one from the Crystallography Open Database"}, "notes_on_the_results": {"notes": ["Band gap by G₀W₀: 7.34 eV with VASP's runs in place of those of our DFT code, against 7.32 from our DFT code alone.", "G₀W₀ was repeated only on a coarser k-mesh and with the smaller bases, with no estimate of the repeat's own error. The corrections for finer meshes and for the largest basis are our DFT code's in both results, and are unchecked."]}, "run_times": {"this_calculation": ["VASP, G₀W₀@r²SCAN quasiparticle energies with their ground state, 3 runs (18 atoms, 3 k-points): from 2.9 min (608 bands, 105 eV screening cutoff) to 5.5 min (1,152 bands, 165 eV screening cutoff) on 16 vCPUs, summing to 11 min."]}}